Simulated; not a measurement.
{"formula": "Sc6CoRh2", "space_group": "Fmmm", "property": "magnetic moments under pressure", "method": {"name": "r²SCAN, from cells of slightly less and more volume with the shape and atoms relaxed, at 0 K", "program": "dft", "known_error": "In our tests of r²SCAN on three strongly magnetic metals, the net moment's fall with pressure was within 12% of the measured one in two of them, but three times too small in YFe₂, and in 29 crystals whose d ln m/d ln V was 1 or more, another meta-GGA found no magnetic order in half, and typically differed by a factor of two in the rest."}, "notes": ["The remaining notes are on the crystal's structure and ground state.", "r²SCAN puts the magnetic metals Cr, Fe and Co too low in energy beside many of their compounds, so one that has been made can seem unstable, most of all where that element is among its competing phases.", "r²SCAN can give a metal moments that are too large, or that the real one lacks, and can choose the wrong order."], "structure": {"cell": {"a": 4.57, "b": 11.202, "c": 13.731}, "sites": [["Sc", "8h", 0, 0.3614, 0], ["Sc", "16m", 0, 0.1385, 0.1655], ["Co", "4a", 0, 0, 0], ["Rh", "8i", 0, 0, 0.3334]], "relaxed_in": "r²SCAN", "starting_structure": "a calculated one from the Alexandria database"}, "values": {"log_moment_slope_with_log_volume": -0.99, "hydrostatic_bulk_modulus_GPa": 70.0}, "ground_state": {"method": "r²SCAN", "program": "dft", "energy_above_hull_meV_per_atom": 45, "magnetic_order": "ferromagnetic"}, "notes_on_the_results": {"notes": ["With 2% less and more volume (steps of 0.02 in ln V), and the shape and atoms relaxed, in the same magnetic order, the pressure changes by +1.36 and −1.44 GPa, which is a bulk modulus of 70.0 GPa. Each 1% of volume changes a by 0.17%, b by 0.65% and c by 0.18%.", "The integral of the spin density's size, which is 0.54 μB per atom, changes by +2.01% when squeezed and by −1.93% when stretched, so d ln m/d ln V is −0.99. The net moment changes by +0.102 and −0.073 μB per formula unit."]}, "run_times": {"this_property": ["r²SCAN relaxation in a fixed cell, 8 runs (9 atoms, 648 k-points, spin-polarised): from 29 s (3 steps) to 1.7 min (5 steps) on 16 vCPUs, summing to 8.4 min."]}}